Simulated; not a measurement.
{"material": "amorphous Y₀.₉Si₀.₁O₁.₅₅ on monolayer MoS₂", "family": "amorphous insulators on monolayer channels", "design": {"channel": "MoS2", "host": "Y", "guest": "Si", "share": 0.1, "nitrogen": 0}, "what": "one periodic stack of partly crystallised Y₀.₉Si₀.₁O₁.₅₅ and monolayer MoS₂, with two interfaces", "formula": "Mo12Y38H8O69S24Si4", "method": "A stack is periodic, with one perfect trigonal prismatic sheet of 12 formula units between the two faces of a film of the insulator. The film was melted and quenched alone by the learned potential PET-MAD, with every mass set to 25 u, and four hydrogens on each face, which extra anions balance (two H₂O in an oxide). Restraints kept it within 21 Å, the anions apart, and each hydrogen on an anion near its face. That potential, with D3's dispersion, laid the sheet on the film and set the stack's height. Then r²SCAN+rVV10 relaxed its atoms for up to about eight steps at Γ, and r²SCAN at one other k-point lined up the sheet and the film's middle by the potentials at their atoms. The insulator's edges are medians over 6 cells of the glass alone, which PET-MAD quenched and r²SCAN relaxed. They are from PBE0 with 1/ε∞ of exact exchange, in one snapshot of PET-MAD's zero-point and 300 K vibrations. The sheet is cut from the 2H crystal, as r²SCAN+rVV10 relaxes that. Its edges are the free sheet's in HSE06, each moved as spin–orbit coupling moves r²SCAN's. The code is our DFT code, but for the crystal, the spin–orbit shifts and the glass's ε∞, which are VASP's.", "check_against_measurements": {"summary": "This method failed its check, against 20 barriers for holes by photoemission on MoS₂ and WS₂ of one or more layers. A change of insulator was 1.31 eV off (root mean square), where 0.5 was allowed and predicting no change gives 1.28. The values were 1.0 eV off, and the worst, one each of TiO₂ and ZnO, 2.5 eV. Three changes of channel on silica were 0.95 eV off, against 0.57. Six conduction edges by internal photoemission were from 0.4 eV too low to 1.4 eV too high. These figures are from before hydrogen was tethered to the anions in the melt. The channel's gap, which the barrier for electrons subtracts, is unchecked, as are the density, the permittivity and the bonds.", "properties": {}}, "caveats": ["The barriers rest on the dipoles of the film's faces, which the potential and the assumed amount of hydrogen set, and the standard errors leave that out. The potential feels no long-range field, and nothing keeps a film unpolarised. So a stack's barriers are for the film's middle, between faces whose own can differ by 2 eV. An insulator that is grown on a sheet may meet it quite differently, and its screening of the sheet's gap isn't included.", "A stack has a gap if r²SCAN gives it over 0.3 eV at its one k-point. The others are averaged in, and the mean is unsound if they are the majority.", "By our own rule, a cell is partly crystallised if its cations' strongest Bragg peak is over half a perfect crystal's. Glassy ones have 0.15 to 0.4 of it, and some lie between.", "The hybrid's gaps of these glasses can miss those of real films by about 2 eV either way. Silica's is 9.9 eV against a measured 8.9 (Afanas'ev and Stesmans, 2000).", "The quick quench leaves defects in some films, such as molecules of water, or silicon with under four anions."], "this_stack": {"electron_barrier_ev": 3.293, "hole_barrier_ev": 0.642, "r2scan_gap_at_one_k_point_ev": 1.495}, "mean_of_all_stacks": {"electron_barrier_ev": 3.695, "hole_barrier_ev": 0.24, "percent_with_a_gap": 100.0}, "partly_crystallised": true, "strongest_bragg_peak_of_the_cations": 0.542, "closest_pair_across_without_hydrogen": {"atoms": "S–O", "angstrom": 2.88}, "hydrogens_on_no_anion": 0, "oxygens_with_two_or_more_hydrogens": 0, "silicons_with_under_four_anions": 0, "quench_ps": 15.0, "structure_from_learned_potential": {"lattice_angstrom": [[11.0, 0.0, 0.0], [-5.5, 9.526, 0.0], [0.0, 0.0, 24.276]], "sites_fractional": [["Mo", 0.1522, 0.6502, 0.0632], ["S", 0.8186, 0.3185, 0.0001], ["S", 0.8181, 0.3149, 0.1276], ["Mo", 0.319, 0.9834, 0.063], ["S", 0.9837, 0.649, 0.9997], ["S", 0.9874, 0.652, 0.1281], ["Mo", 0.1519, 0.1493, 0.0626], ["S", 0.819, 0.8159, 0.9999], ["S", 0.8207, 0.8189, 0.1283], ["Mo", 0.3216, 0.4838, 0.0624], ["S", 0.986, 0.1497, 0.9991], ["S", 0.9866, 0.1504, 0.1272], ["Mo", 0.4851, 0.8155, 0.0633], ["S", 0.1523, 0.4831, 0.9988], ["S", 0.1556, 0.4839, 0.126], ["Mo", 0.4852, 0.316, 0.064], ["S", 0.1515, 0.9824, 0.9989], ["S", 0.1527, 0.984, 0.1271], ["Mo", 0.6528, 0.6518, 0.0651], ["S", 0.3202, 0.3163, 0.9986], ["S", 0.3177, 0.3148, 0.1256], ["Mo", 0.8199, 0.9833, 0.0632], ["S", 0.4889, 0.6512, 0.9993], ["S", 0.4849, 0.651, 0.1279], ["Mo", 0.6515, 0.1497, 0.0633], ["S", 0.3188, 0.8155, 0.9994], ["S", 0.3191, 0.817, 0.1271], ["Mo", 0.8192, 0.484, 0.0651], ["S", 0.4865, 0.1516, 0.9993], ["S", 0.485, 0.149, 0.1275], ["Mo", 0.9855, 0.8167, 0.0636], ["S", 0.6527, 0.4851, 0.0029], ["S", 0.6509, 0.4833, 0.1292], ["Mo", 0.9857, 0.3156, 0.0631], ["S", 0.6509, 0.9822, 0.9994], ["S", 0.6519, 0.9829, 0.127], ["O", 0.7996, 0.2672, 0.3283], ["O", 0.8516, 0.6521, 0.659], ["O", 0.0643, 0.8303, 0.3812], ["O", 0.7421, 0.2373, 0.5815], ["O", 0.1823, 0.519, 0.426], ["Y", 0.8306, 0.4775, 0.8186], ["O", 0.6296, 0.4069, 0.5411], ["Y", 0.6798, 0.4384, 0.4509], ["O", 0.5812, 0.8897, 0.8002], ["O", 0.3778, 0.2693, 0.3686], ["O", 0.1379, 0.0473, 0.8105], ["Y", 0.516, 0.193, 0.5952], ["Y", 0.625, 0.5602, 0.6984], ["O", 0.8803, 0.0888, 0.7988], ["O", 0.8117, 0.1859, 0.7016], ["O", 0.3935, 0.193, 0.7195], ["Y", 0.8434, 0.7623, 0.3507], ["Y", 0.1954, 0.7271, 0.3781], ["Y", 0.5164, 0.432, 0.3072], ["O", 0.341, 0.8972, 0.7579], ["O", 0.8618, 0.1405, 0.4177], ["Y", 0.1511, 0.1632, 0.5318], ["O", 0.2683, 0.3953, 0.5157], ["Y", 0.5358, 0.7779, 0.318], ["O", 0.6003, 0.9284, 0.4973], ["O", 0.9469, 0.3498, 0.8302], ["Y", 0.2653, 0.5594, 0.6514], ["Y", 0.011, 0.3408, 0.7419], ["O", 0.0919, 0.232, 0.8664], ["Si", 0.9641, 0.0752, 0.4264], ["O", 0.3949, 0.9822, 0.877], ["Y", 0.3672, 0.0953, 0.8005], ["Y", 0.2139, 0.0631, 0.389], ["O", 0.3093, 0.707, 0.3094], ["Si", 0.9324, 0.2006, 0.8516], ["Y", 0.9065, 0.1864, 0.6185], ["Y", 0.028, 0.6649, 0.713], ["Y", 0.5421, 0.8543, 0.5828], ["O", 0.7408, 0.6017, 0.2877], ["O", 0.414, 0.5418, 0.343], ["O", 0.2262, 0.8385, 0.6621], ["Y", 0.1247, 0.4819, 0.5158], ["O", 0.7643, 0.8813, 0.2754], ["Y", 0.913, 0.8731, 0.7979], ["O", 0.3691, 0.5853, 0.8567], ["Y", 0.3185, 0.4178, 0.4179], ["O", 0.8858, 0.4138, 0.4748], ["Y", 0.4082, 0.9715, 0.473], ["O", 0.326, 0.6646, 0.5706], ["O", 0.341, 0.2352, 0.5861], ["O", 0.6367, 0.3827, 0.6504], ["O", 0.0527, 0.5474, 0.5991], ["Y", 0.866, 0.8464, 0.6195], ["O", 0.9843, 0.2434, 0.5326], ["Y", 0.8243, 0.4938, 0.5927], ["O", 0.5705, 0.2708, 0.2673], ["O", 0.5129, 0.0538, 0.6722], ["O", 0.0715, 0.307, 0.3324], ["O", 0.367, 0.4445, 0.2422], ["Y", 0.4734, 0.4764, 0.5568], ["O", 0.5234, 0.528, 0.4641], ["O", 0.8094, 0.6717, 0.4403], ["O", 0.1271, 0.1932, 0.4373], ["O", 0.6953, 0.4906, 0.8812], ["O", 0.1073, 0.3368, 0.6594], ["O", 0.9637, 0.7024, 0.7922], ["O", 0.0073, 0.4556, 0.2386], ["O", 0.6459, 0.7151, 0.5663], ["O", 0.8188, 0.1369, 0.8998], ["Y", 0.5696, 0.1613, 0.3539], ["O", 0.0421, 0.0689, 0.6141], ["Y", 0.1898, 0.7776, 0.5745], ["O", 0.1756, 0.5777, 0.7314], ["O", 0.3525, 0.2853, 0.8377], ["O", 0.6755, 0.7935, 0.383], ["Y", 0.9681, 0.3819, 0.3915], ["O", 0.8809, 0.4468, 0.7327], ["Y", 0.7049, 0.9644, 0.7225], ["O", 0.6692, 0.4005, 0.3638], ["Y", 0.3787, 0.7031, 0.7815], ["O", 0.817, 0.8461, 0.7168], ["O", 0.5902, 0.1838, 0.4511], ["O", 0.3578, 0.9725, 0.3844], ["Si", 0.3796, 0.9055, 0.6928], ["O", 0.6073, 0.1893, 0.8064], ["O", 0.6152, 0.997, 0.329], ["Y", 0.65, 0.2657, 0.7198], ["O", 0.6493, 0.4593, 0.7698], ["O", 0.4098, 0.9683, 0.5639], ["Y", 0.2568, 0.245, 0.672], ["O", 0.1929, 0.7547, 0.4803], ["Y", 0.5297, 0.5144, 0.8323], ["O", 0.4977, 0.6051, 0.7566], ["O", 0.716, 0.7521, 0.8443], ["O", 0.1759, 0.2785, 0.7599], ["O", 0.9759, 0.7563, 0.5606], ["O", 0.0005, 0.5596, 0.3438], ["Y", 0.6721, 0.7622, 0.4697], ["O", 0.4132, 0.4773, 0.6485], ["Y", 0.7667, 0.1801, 0.4964], ["O", 0.742, 0.9611, 0.6285], ["Y", 0.6145, 0.0408, 0.8611], ["O", 0.4427, 0.7958, 0.683], ["Si", 0.1893, 0.2157, 0.8188], ["O", 0.9693, 0.0092, 0.3664], ["Y", 0.0175, 0.8077, 0.4734], ["Y", 0.8434, 0.0975, 0.3196], ["Y", 0.2074, 0.4857, 0.2841], ["O", 0.2214, 0.0258, 0.4796], ["Y", 0.8259, 0.4557, 0.2868], ["O", 0.9173, 0.9597, 0.4763], ["H", 0.3594, 0.4131, 0.2047], ["H", 0.003, 0.4471, 0.1993], ["H", 0.5387, 0.2217, 0.2328], ["H", 0.7787, 0.8515, 0.2399], ["H", 0.3334, 0.9441, 0.9082], ["H", 0.6653, 0.8011, 0.8338], ["H", 0.7182, 0.5249, 0.9183], ["H", 0.3031, 0.5471, 0.8868]]}, "structure_after_r2scan": {"lattice_angstrom": [[11.0, 0.0, 0.0], [-5.5, 9.526, 0.0], [0.0, 0.0, 24.276]], "sites_fractional": [["Mo", 0.1449, 0.6205, 0.0617], ["S", 0.8116, 0.2895, 0.998], ["S", 0.8122, 0.2863, 0.1266], ["Mo", 0.3119, 0.9539, 0.0619], ["S", 0.9768, 0.6193, 0.9978], ["S", 0.9798, 0.6224, 0.1266], ["Mo", 0.1441, 0.1199, 0.0614], ["S", 0.8112, 0.7861, 0.9975], ["S", 0.8126, 0.7888, 0.1263], ["Mo", 0.3129, 0.4542, 0.0611], ["S", 0.9782, 0.1204, 0.9969], ["S", 0.9779, 0.1203, 0.1259], ["Mo", 0.4779, 0.7869, 0.0616], ["S", 0.1454, 0.4541, 0.9968], ["S", 0.1473, 0.4539, 0.1251], ["Mo", 0.4785, 0.2869, 0.0631], ["S", 0.145, 0.9535, 0.9971], ["S", 0.1451, 0.9542, 0.126], ["Mo", 0.645, 0.6208, 0.0628], ["S", 0.3129, 0.2867, 0.9972], ["S", 0.3098, 0.2859, 0.1253], ["Mo", 0.8117, 0.9543, 0.0612], ["S", 0.4804, 0.6209, 0.9972], ["S", 0.4777, 0.6211, 0.1262], ["Mo", 0.6454, 0.121, 0.062], ["S", 0.3111, 0.787, 0.9973], ["S", 0.3115, 0.7868, 0.1262], ["Mo", 0.8116, 0.4543, 0.0634], ["S", 0.4793, 0.1223, 0.998], ["S", 0.4784, 0.1194, 0.1268], ["Mo", 0.9785, 0.7874, 0.0619], ["S", 0.6441, 0.4526, 1.0], ["S", 0.6445, 0.4543, 0.128], ["Mo", 0.9785, 0.2869, 0.0613], ["S", 0.6437, 0.9539, 0.9971], ["S", 0.645, 0.9534, 0.1259], ["O", 0.8056, 0.2797, 0.3293], ["O", 0.8597, 0.6654, 0.6602], ["O", 0.0703, 0.8432, 0.3818], ["O", 0.7467, 0.2504, 0.5823], ["O", 0.1891, 0.532, 0.4256], ["Y", 0.8292, 0.4864, 0.8197], ["O", 0.6336, 0.417, 0.5417], ["Y", 0.6845, 0.45, 0.4514], ["O", 0.5804, 0.8931, 0.7992], ["O", 0.3867, 0.2836, 0.3708], ["O", 0.1322, 0.0498, 0.81], ["Y", 0.5214, 0.2064, 0.596], ["Y", 0.6302, 0.575, 0.6993], ["O", 0.8766, 0.0913, 0.8001], ["O", 0.8144, 0.1965, 0.7024], ["O", 0.3933, 0.1996, 0.7202], ["Y", 0.8488, 0.7743, 0.3518], ["Y", 0.2023, 0.7407, 0.379], ["Y", 0.5208, 0.4421, 0.3077], ["O", 0.3385, 0.9011, 0.7585], ["O", 0.8672, 0.153, 0.4188], ["Y", 0.1557, 0.1756, 0.5327], ["O", 0.2741, 0.4083, 0.5161], ["Y", 0.5425, 0.7911, 0.3183], ["O", 0.6057, 0.9419, 0.4975], ["O", 0.9405, 0.3513, 0.8321], ["Y", 0.2677, 0.5711, 0.6518], ["Y", 0.0126, 0.3506, 0.7431], ["O", 0.0894, 0.2358, 0.8676], ["Si", 0.9697, 0.0879, 0.4273], ["O", 0.3935, 0.9796, 0.8762], ["Y", 0.3638, 0.0982, 0.7999], ["Y", 0.2196, 0.0764, 0.3896], ["O", 0.3163, 0.7189, 0.3103], ["Si", 0.9291, 0.203, 0.8527], ["Y", 0.911, 0.1983, 0.6191], ["Y", 0.0312, 0.6763, 0.7148], ["Y", 0.5454, 0.866, 0.5822], ["O", 0.7445, 0.6137, 0.288], ["O", 0.4188, 0.5528, 0.342], ["O", 0.2302, 0.8438, 0.6622], ["Y", 0.1297, 0.4939, 0.516], ["O", 0.773, 0.8936, 0.2761], ["Y", 0.9033, 0.8788, 0.7972], ["O", 0.3631, 0.5841, 0.8584], ["Y", 0.326, 0.4315, 0.4189], ["O", 0.8919, 0.4264, 0.475], ["Y", 0.4136, 0.9865, 0.4737], ["O", 0.3298, 0.6773, 0.571], ["O", 0.3459, 0.2485, 0.5873], ["O", 0.6411, 0.396, 0.6517], ["O", 0.0572, 0.5577, 0.599], ["Y", 0.8672, 0.8557, 0.6189], ["O", 0.9892, 0.2553, 0.5331], ["Y", 0.8301, 0.5066, 0.5932], ["O", 0.5765, 0.2824, 0.2673], ["O", 0.5176, 0.0607, 0.6747], ["O", 0.0745, 0.3158, 0.3329], ["O", 0.3568, 0.4347, 0.2428], ["Y", 0.4783, 0.4881, 0.5577], ["O", 0.5303, 0.5412, 0.4647], ["O", 0.8148, 0.6841, 0.4401], ["O", 0.133, 0.2064, 0.438], ["O", 0.6996, 0.5103, 0.8842], ["O", 0.1113, 0.3481, 0.6606], ["O", 0.958, 0.7104, 0.7932], ["O", 0.0139, 0.4681, 0.2378], ["O", 0.6514, 0.7277, 0.5667], ["O", 0.8157, 0.135, 0.9013], ["Y", 0.5758, 0.1738, 0.3547], ["O", 0.0442, 0.0789, 0.6145], ["Y", 0.1937, 0.7891, 0.5743], ["O", 0.1769, 0.5866, 0.7325], ["O", 0.3485, 0.2854, 0.8394], ["O", 0.6803, 0.807, 0.3839], ["Y", 0.9737, 0.394, 0.3922], ["O", 0.8837, 0.4578, 0.7349], ["Y", 0.6972, 0.9722, 0.7196], ["O", 0.6768, 0.4142, 0.3636], ["Y", 0.3778, 0.7058, 0.7827], ["O", 0.801, 0.8433, 0.7166], ["O", 0.5966, 0.197, 0.451], ["O", 0.3636, 0.9858, 0.3851], ["Si", 0.382, 0.9121, 0.694], ["O", 0.6041, 0.1962, 0.8072], ["O", 0.6209, 0.0096, 0.3279], ["Y", 0.6522, 0.2767, 0.7208], ["O", 0.6488, 0.4653, 0.7703], ["O", 0.4144, 0.981, 0.5647], ["Y", 0.2616, 0.2588, 0.6727], ["O", 0.1981, 0.7676, 0.4803], ["Y", 0.5241, 0.5134, 0.8316], ["O", 0.494, 0.6064, 0.7578], ["O", 0.7096, 0.7537, 0.8466], ["O", 0.1755, 0.2856, 0.7616], ["O", 0.9788, 0.7655, 0.5606], ["O", 0.0089, 0.5722, 0.3436], ["Y", 0.6789, 0.7747, 0.4706], ["O", 0.4183, 0.4913, 0.6489], ["Y", 0.7722, 0.1931, 0.4973], ["O", 0.7452, 0.9736, 0.6279], ["Y", 0.6141, 0.0451, 0.8589], ["O", 0.447, 0.8041, 0.6843], ["Si", 0.1858, 0.2181, 0.8196], ["O", 0.974, 0.0207, 0.3676], ["Y", 0.0228, 0.8201, 0.4738], ["Y", 0.8496, 0.109, 0.3206], ["Y", 0.2128, 0.4961, 0.2864], ["O", 0.2265, 0.0381, 0.4803], ["Y", 0.8318, 0.468, 0.2885], ["O", 0.9228, 0.9716, 0.4769], ["H", 0.3362, 0.382, 0.209], ["H", 0.992, 0.4196, 0.203], ["H", 0.5445, 0.229, 0.2337], ["H", 0.7862, 0.8519, 0.2434], ["H", 0.3231, 0.9321, 0.9039], ["H", 0.6598, 0.8028, 0.8347], ["H", 0.7398, 0.5977, 0.9042], ["H", 0.2855, 0.5254, 0.8819]]}, "definitions": "The barrier for holes is the channel's valence edge less the insulator's, and that for electrons is the insulator's conduction edge less the channel's. By our own rule, the glass's valence edge passes over one filled level for every 20 anions, which in oxides usually puts it 0.2 to 0.7 eV under the highest, and with nitrogen can put it further. Its conduction edge passes over up to as many empty levels that are spread over fewer than ten atoms.", "run_times": ["r²SCAN and HSE06 on the channel in our DFT code, 2 runs (3 to 12 atoms): 8 to 30 s each on 16 vCPUs (AMD EPYC, Intel Xeon).", "melt, quench and vibrations of the glass with PET-MAD, 6 runs (102 atoms): 940 to 2,115 s each on 4 vCPUs (AMD EPYC, Intel Xeon).", "r²SCAN relaxation of the glass in our DFT code, 6 runs (102 atoms): 167 to 469 s each on 16 vCPUs (AMD EPYC, Intel Xeon).", "levels of the glass in our DFT code, once with HSE06 and twice with dielectric-dependent PBE0, 6 runs (102 atoms): 212 to 444 s each on 16 vCPUs (AMD EPYC, Intel Xeon).", "melt and quench of the film with PET-MAD, 16 runs (119 atoms): 603 to 2,166 s each on 4 vCPUs (AMD EPYC, Intel Xeon).", "relaxation of the sheet on the film with PET-MAD and D3, 16 runs (155 atoms): 311 to 675 s each on 4 vCPUs (AMD EPYC).", "r²SCAN+rVV10 relaxation of the stack in our DFT code, 16 runs (155 atoms): 56 to 250 s each on 16 vCPUs (AMD EPYC, Intel Xeon)."]}